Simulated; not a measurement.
{"formula": "C20H16F8I4O4", "space_group": "P-1", "property": "orbital make-up of the electronic states", "method": {"name": "r²SCAN+rVV10, with Löwdin's projections of the states", "program": "our DFT code", "known_error": "In our tests on 61 crystals, our DFT code and VASP agreed within 0.05 eV on a centre and 1 point on a share nine times in ten, but another choice of orbitals often changes a share by 10 to 60% of itself, and typically moves a centre by 0.1 eV, or by 0.3 for an early metal's d and 0.7 for a metal's p."}, "notes": ["Our DFT code projects the states on free atoms' orbitals, made orthogonal by Löwdin's method, and our own script averages over energy, so counts and shares are approximate.", "A shell's centre is the mean energy of the middle 80% of its filled states, over all its element's atoms, and its marks are the means around their 10% and 90% points. Its count includes its share of the bonds, so a formally empty shell has one too.", "Energies are from the valence-band top, and states are counted down to −12 eV. A shell may have gaps between its marks, so its centre is a mean and needn't be a level. Weight in a distant band can pull a mark far out, and the centre too.", "The shares of the highest filled and the lowest empty state are means over any states that are degenerate with them. Those within 0.3 eV can differ, since a flatter band nearby can outweigh that state.", "The rest of the states lies in shells that aren't named, such as most elements' outer s, or in no orbital, as between the atoms.", "These states are calculated without spin–orbit coupling, which would split I 5p.", "The remaining notes are on the crystal's structure and ground state.", "In a crystal of molecules, the gap in r²SCAN+rVV10 was typically 35 to 45% narrower than by G₀W₀ in our tests."], "caution": "Some of these results are doubtful; see the notes after them.", "structure": {"cell": {"a": 7.831, "b": 8.091, "c": 10.406, "alpha": 77.54, "beta": 80.06, "gamma": 91}, "sites": [["C", "2i", 0.0417, 0.2199, 0.4414], ["C", "2i", 0.1419, 0.5909, 0.6686], ["C", "2i", 0.1959, 0.2287, 0.5089], ["C", "2i", 0.2315, 0.4957, 0.5691], ["C", "2i", 0.2675, 0.9694, 0.9889], ["C", "2i", 0.3065, 0.1445, 0.9642], ["C", "2i", 0.3257, 0.8827, 0.8896], ["C", "2i", 0.4019, 0.2267, 0.841], ["C", "2i", 0.419, 0.9667, 0.7665], ["C", "2i", 0.457, 0.1393, 0.7421], ["H", "2i", 0.0538, 0.1177, 0.3862], ["H", "2i", 0.0763, 0.8081, 0.4816], ["H", "2i", 0.1337, 0.5156, 0.7703], ["H", "2i", 0.2156, 0.7099, 0.6607], ["H", "2i", 0.209, 0.5522, 0.4683], ["H", "2i", 0.2219, 0.1001, 0.5583], ["H", "2i", 0.3114, 0.282, 0.4351], ["H", "2i", 0.3718, 0.4992, 0.5686], ["O", "2i", 0.0315, 0.3773, 0.3513], ["O", "2i", 0.1624, 0.3245, 0.6092], ["I", "2i", 0.1131, 0.8293, 0.1644], ["I", "2i", 0.2188, 0.2914, 0.1016], ["F", "2i", 0.2934, 0.7161, 0.9086], ["F", "2i", 0.4419, 0.3933, 0.8126], ["F", "2i", 0.4546, 0.7803, 0.3769], ["F", "2i", 0.4721, 0.8831, 0.6707]], "relaxed_in": "r²SCAN+rVV10", "starting_structure": "a measured one from the Crystallography Open Database"}, "values": {"filled_shells": {"C 2p": {"electrons_per_atom": 2.5, "centre_eV": -5.57, "lower_mark_eV": -9.7, "upper_mark_eV": -1.3}, "H 1s": {"electrons_per_atom": 0.7, "centre_eV": -5.27, "lower_mark_eV": -10.0, "upper_mark_eV": -1.6}, "O 2p": {"electrons_per_atom": 4.5, "centre_eV": -3.72, "lower_mark_eV": -8.5, "upper_mark_eV": -0.6}, "I 5p": {"electrons_per_atom": 4.8, "centre_eV": -1.53, "lower_mark_eV": -4.5, "upper_mark_eV": -0.3}, "F 2p": {"electrons_per_atom": 5.2, "centre_eV": -6.46, "lower_mark_eV": -9.5, "upper_mark_eV": -3.6}}, "shares_within_0.3_eV_of_the_valence_band_top_percent": {"I 5p": 54, "C 2p": 31, "O 2p": 7, "F 2p": 5, "H 1s": 1, "the rest": 1}, "shares_within_0.3_eV_of_the_conduction_band_bottom_percent": {"I 5p": 43, "C 2p": 23, "F 2p": 6, "O 2p": 1, "H 1s": 1, "the rest": 27}, "shares_of_the_highest_filled_state_percent": {"I 5p": 48, "C 2p": 38, "O 2p": 7, "F 2p": 4, "H 1s": 1, "the rest": 1}, "shares_of_the_lowest_empty_state_percent": {"I 5p": 43, "C 2p": 24, "F 2p": 6, "O 2p": 1, "H 1s": 1, "the rest": 26}}, "ground_state": {"method": "r²SCAN+rVV10", "program": "our DFT code", "energy_above_hull_meV_per_atom": 384, "magnetic_order": "none"}, "notes_on_the_results": {"notes": ["What a shell has below the lowest energy that is counted, as in the 2s bands of N, O and F, is left out, so its count can be short. That limit may run through a band here, so the marks and centres of H 1s may depend on it.", "The remaining notes are on the crystal's structure and ground state.", "Its volume ends 7% smaller than in the measured structure from which it began. The calculation leaves out thermal and zero-point expansion."]}, "run_times": {"this_property": ["Our DFT code, r²SCAN+rVV10 single point with density of states (52 atoms, 48 k-points, 336-point k-mesh for the density of states): 4.8 min on 16 vCPUs (Intel Xeon)."]}}